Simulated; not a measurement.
{"formula": "NaSn2F5", "space_group": "P4_2/nbc", "property": "electric field gradients and quadrupole couplings", "method": {"name": "r²SCAN", "program": "dft", "known_error": "In our tests on 74 crystals, 83 quadrupole couplings of various elements lay typically 10% from the measured ones, and within 25% four times in five, though small ones can be far off."}, "notes": ["The gradients are for atoms at rest. Vzz is the tensor's principal value of largest size. A coupling is the size of eQVzz/h, for the isotope's tabulated quadrupole moment Q (Stone, IAEA, INDC(NDS)-0833, 2021). A site's number counts its element's sites in the structure's order.", "Spin–orbit coupling is left out, which can move the gradients at and beside Sn. In our tests it moved some heavy elements' by next to nothing, and Bi's in Bi₂Se₃ by over half.", "The remaining notes are on the crystal's structure and ground state.", "The gap of a halide in r²SCAN is typically 25 to 35% too narrow, by our tests."], "values": {"sites": {"Na1": {"Vzz_1e21_V_per_m2": -0.63, "asymmetry": 0.15, "Vzz_axis": "at right angles to c", "isotope": "23Na", "quadrupole_coupling_size_MHz": 1.58, "highest_NQR_line_MHz": 0.795}, "Na2": {"Vzz_1e21_V_per_m2": 1.1, "asymmetry": 0.2, "Vzz_axis": "at right angles to c (towards a neighbouring F)", "isotope": "23Na", "quadrupole_coupling_size_MHz": 2.76, "highest_NQR_line_MHz": 1.39}, "Sn": {"Vzz_1e21_V_per_m2": -24.9, "asymmetry": 0.31}, "F1": {"Vzz_1e21_V_per_m2": 7.73, "asymmetry": 0.53}, "F2": {"Vzz_1e21_V_per_m2": 6.9, "asymmetry": 0.34}, "F3": {"Vzz_1e21_V_per_m2": 7.72, "asymmetry": 0.09}}}, "structure": {"origin_choice": 2, "cell": {"a": 9.021, "c": 13.536}, "sites": [["Na", "4a", 0.25, 0.25, 0], ["Na", "4c", 0.25, 0.25, 0.25], ["Sn", "16k", 0.0698, 0.5855, 0.1181], ["F", "8j", 0.5589, 0.5589, 0.25], ["F", "16k", 0.0376, 0.1179, 0.9507], ["F", "16k", 0.0988, 0.1569, 0.3636]], "relaxed_in": "r²SCAN", "starting_structure": "a measured one from the Crystallography Open Database"}, "ground_state": {"method": "r²SCAN", "program": "dft", "energy_above_hull_meV_per_atom": 0, "magnetic_order": "none"}, "run_times": {"this_property": ["r²SCAN single point with electric field gradients (64 atoms, 36 k-points): 45 s on 16 vCPUs (Intel Xeon)."]}}